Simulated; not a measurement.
{"series": "Capture at the (+2/+1) level of Au on a group-IV site, in several hosts", "what_changes": "the host", "about": "These values are gathered from the members' own records, and the series may have further members that aren't given here. A pair of members is compared in the methods that have both. The methods disagree on it if two put it in opposite orders, each by more than any stated margin, and it's otherwise too close to tell if one is within that margin. Signs are counted likewise. A percentage is null where the mean size is within the margin. Agreement between methods doesn't show that they're right.", "quantities": [{"quantity": "the level above the valence band, in eV", "methods_and_checks": ["DFT, in supercells of 120 to 224 sites, with the screened hybrid HSE06, r²SCAN with 1/ε∞ of exact exchange (DD-r²SCAN), the middle-range hybrid HISS and plain r²SCAN. Each has its own band edges and its own curves, along the line between the two charges' minima. A small v is a vacancy. HSE06's levels passed their lab check, missing 55 measured ones, mostly in Si, Ge and GaN, by 0.13 eV on average (10% of the gap), while HISS's and r²SCAN's failed it. HSE06's differences within a host missed by 0.14 eV, nearly their own mean size, its only three in oxides were about 0.4 eV too shallow, and no gate oxide or silicon nitride was checked."], "members": [{"member": "Au_Si in 3C-SiC", "note": "It's outside the gap in r²SCAN.", "HSE06": 0.09, "DD-r²SCAN": 0.19, "HISS": 0.17, "r²SCAN": -0.08}, {"member": "Au_C in diamond", "note": "Its own record has further notes.", "HSE06": 0.61, "DD-r²SCAN": 0.7, "HISS": 0.78, "r²SCAN": 0.27}], "agreement": {"margin": 0.03, "all methods": {"on_each_member's_sign": {"agree": 1, "disagree": 1}, "on_each_pair's_order": {"agree": 1, "disagree": 0}}, "DD-r²SCAN against HSE06": {"on_each_member's_sign": {"agree": 2, "disagree": 0}, "on_each_pair's_order": {"agree": 1, "disagree": 0}, "mean_difference": 0.095, "mean_absolute_difference_as_percent_of_the_mean_size": 27.1, "mean_absolute_difference_in_changes_between_members_as_percent_of_their_mean_size": 1.9}, "HISS against HSE06": {"on_each_member's_sign": {"agree": 2, "disagree": 0}, "on_each_pair's_order": {"agree": 1, "disagree": 0}, "mean_difference": 0.125, "mean_absolute_difference_as_percent_of_the_mean_size": 35.7, "mean_absolute_difference_in_changes_between_members_as_percent_of_their_mean_size": 17.3}, "r²SCAN against HSE06": {"on_each_member's_sign": {"agree": 1, "disagree": 1}, "on_each_pair's_order": {"agree": 1, "disagree": 0}, "mean_difference": -0.255, "mean_absolute_difference_as_percent_of_the_mean_size": 72.9, "mean_absolute_difference_in_changes_between_members_as_percent_of_their_mean_size": 32.7}}}, {"quantity": "the mean of the two charges' relaxation energies, in eV", "methods_and_checks": ["DFT, in supercells of 120 to 224 sites, with the screened hybrid HSE06, r²SCAN with 1/ε∞ of exact exchange (DD-r²SCAN), the middle-range hybrid HISS and plain r²SCAN. Each has its own band edges and its own curves, along the line between the two charges' minima. A small v is a vacancy. These missed their lab check: 20 in HSE06, mostly in GaN, were too large by 0.17 eV on average (53% of their mean), as an offset and not a factor, though changes within a host were good to 28%."], "members": [{"member": "Au_Si in 3C-SiC", "HSE06": 0.21, "DD-r²SCAN": 0.21, "HISS": 0.24, "r²SCAN": 0.16}, {"member": "Au_C in diamond", "note": "Its own record has further notes. r²SCAN's rests on an extended curve.", "HSE06": 0.19, "DD-r²SCAN": 0.2, "HISS": 0.22, "r²SCAN": 0.16}], "agreement": {"margin": 0.03, "all methods": {"on_each_member's_sign": {"agree": 2, "disagree": 0}, "on_each_pair's_order": {"agree": 0, "disagree": 0, "too_close_to_tell": 1}}, "DD-r²SCAN against HSE06": {"on_each_member's_sign": {"agree": 2, "disagree": 0}, "on_each_pair's_order": {"agree": 0, "disagree": 0, "too_close_to_tell": 1}, "mean_difference": 0.005, "mean_absolute_difference_as_percent_of_the_mean_size": 2.5, "mean_absolute_difference_in_changes_between_members_as_percent_of_their_mean_size": null}, "HISS against HSE06": {"on_each_member's_sign": {"agree": 2, "disagree": 0}, "on_each_pair's_order": {"agree": 0, "disagree": 0, "too_close_to_tell": 1}, "mean_difference": 0.03, "mean_absolute_difference_as_percent_of_the_mean_size": 15.0, "mean_absolute_difference_in_changes_between_members_as_percent_of_their_mean_size": null}, "r²SCAN against HSE06": {"on_each_member's_sign": {"agree": 2, "disagree": 0}, "on_each_pair's_order": {"agree": 0, "disagree": 0, "too_close_to_tell": 1}, "mean_difference": -0.04, "mean_absolute_difference_as_percent_of_the_mean_size": 20.0, "mean_absolute_difference_in_changes_between_members_as_percent_of_their_mean_size": null}}}, {"quantity": "the classical barrier to capturing a hole, in eV, where the level is in the gap and the curves give one under 2.5", "methods_and_checks": ["DFT, in supercells of 120 to 224 sites, with the screened hybrid HSE06, r²SCAN with 1/ε∞ of exact exchange (DD-r²SCAN), the middle-range hybrid HISS and plain r²SCAN. Each has its own band edges and its own curves, along the line between the two charges' minima. A small v is a vacancy. These missed their lab check: half of 16 in HSE06 were 0.12 to 2.3 eV where the measured activation energy is under 0.09, so a high one doesn't show that the real capture is slow."], "members": [{"member": "Au_Si in 3C-SiC", "HSE06": 0.01, "DD-r²SCAN": 0.0, "HISS": 0.01}, {"member": "Au_C in diamond", "note": "Its own record has further notes. HSE06's, DD-r²SCAN's, HISS's and r²SCAN's rest on an extended curve.", "r²SCAN": 0.02}]}]}